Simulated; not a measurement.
{"formula": "Bi2CuSbO6", "space_group": "P2_1/c", "property": "point defect", "of": {"defect": "Mg on Cu's site"}, "method": {"name": "HSE06 supercell at one k-point, with the atoms held where r²SCAN left them after a search in PBEsol, and corrected for its size", "program": "VASP 6.6.1, with our DFT code for the band gap and the permittivities, and pydefect 0.10.1 for the correction"}, "notes": ["Charges from +1 to −1 were calculated, in a supercell of 80 atoms whose images lie 11.1 Å apart. There, at one mean-value k-point, away from Γ, VASP relaxed twelve defect structures with PBEsol, and then, with r²SCAN, the best at each charge that the defect held. A relaxation stops, often at its first step in the second functional, once it is predicted to gain under 4 meV more in the first or 8 meV in the second, and that gain is counted. One that runs out of steps may have up to 50 meV left. The size correction (after Kumagai and Oba) uses a static permittivity of 26 to 196 by axis.", "This Mg has its usual valence at a charge of +1, so at −1 the last electrons may be trapped on the host's atoms beside it, or lie in its own 3s shell. Only the nearest neighbours are listed, so longer bonds may be left out.", "In such a compound of Bi, HSE06's gap may be too wide as well as too narrow, and the levels' depths err with it.", "The remaining notes are on the crystal's structure and ground state.", "r²SCAN binds monovalent Cu in oxides too weakly against divalent Cu and the metal, by about 0.1 eV for each Cu atom in our test against measurement. So it makes Cu₂O unstable against CuO and Cu, though the real one is stable.", "r²SCAN puts Cu's and Ag's filled d levels too high, so such a compound's gap is typically 0.8 to 1.5 eV too narrow, and can close.", "With spin–orbit coupling a gap in r²SCAN is usually too narrow, so it needn't be nearer the real one than the gap without."], "values": {"host_band_gap_eV": 2.88, "stable_charges": [1, -1], "transition_levels": [{"charges": "+1/-1", "above_valence_band_eV": 1.92, "below_conduction_band_eV": 0.96}]}, "structure": {"cell": {"a": 5.828, "b": 6.482, "c": 9.003, "beta": 126.53}, "sites": [["Bi", "4e", 0.257, 0.0576, 0.756], ["Cu", "2a", 0, 0, 0], ["Sb", "2d", 0.5, 0, 0.5], ["O", "4e", 0.1549, 0.1194, 0.4582], ["O", "4e", 0.3316, 0.7179, 0.4405], ["O", "4e", 0.362, 0.0478, 0.2347]], "relaxed_in": "r²SCAN", "starting_structure": "a calculated one from the Alexandria database"}, "ground_state": {"method": "r²SCAN", "program": "our DFT code", "energy_above_hull_meV_per_atom": 99, "magnetic_order": "none"}, "notes_on_the_results": {"notes": ["VASP then ran HSE06 on four of the defect's structures and on the perfect cell, with the atoms held. Those are the states that were stable in r²SCAN or might become so, and the hybrid hasn't tested any other charge. The valence-band top is the perfect cell's highest level, moved by r²SCAN's step from its k-point to the true top, and the gap of 2.9 eV is HSE06's by our DFT code. These values leave out spin–orbit coupling, which narrows the ground state's gap by 0.37 eV.", "As the Fermi level rises through the gap, the defect's charge goes from +1 to −1. (+1/−1) lies 1.92 eV above the valence-band top and 0.96 eV below the conduction-band bottom. It takes more than one electron at once (negative U), and there the charge 0 lies 0.64 eV higher.", "Counting from the valence-band top, the study from r²SCAN's energies, in the same gap, has (+1/−1) at 1.92 eV.", "At a charge of +1, it has 4 O at 2.00 to 2.08 Å, where Cu had 2 O at 1.92 Å, and lies 0.6 Å off the site. At a charge of −1, it has 4 O at 1.94 to 2.21 Å, where Cu had 2 O at 1.92 Å, and one O atom has moved 1.2 Å towards the defect's site."], "on_the_method": {"known_error": "Twenty donors' levels were 0.13 eV from measured ones on average, but the eight deeper than 0.1 eV were 0.3 off and the worst 1.2."}}, "run_times": {"this_property": ["Our DFT code, r²SCAN single point (20 atoms, 36 k-points): 15 s on 4 vCPUs (AMD EPYC).", "Our DFT code, HSE06 single point with band energies (20 atoms, 36 k-points, bands at 4 k-points): 81 s on 16 vCPUs (AMD EPYC).", "Our DFT code, r²SCAN single point with band energies (20 atoms, 80 k-points, bands at 4 k-points): 35 s on 4 vCPUs (Intel Xeon).", "Our DFT code, r²SCAN DFPT Γ-point phonons, permittivity and Born charges with their ground state (20 atoms, 54 k-points, further k-points of its own for the field's response): 2.1 min on 16 vCPUs (Intel Xeon).", "Our DFT code, r²SCAN DFPT Γ-point phonons with their ground state (20 atoms, 224 k-points): 2.3 min on 16 vCPUs (AMD EPYC).", "pydefect, finite-size charge corrections, 23 runs: 2 to 4 s each on 4 vCPUs, summing to 60 s.", "Its runs, timed or not, include those on the perfect crystal, and the semilocal search for the defect's structures."]}}